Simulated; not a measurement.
{"material": "amorphous B₆₄Si₁₉Al₁₇ oxynitride with 5% N", "nominal_atomic_percent": {"Al": 6.65, "B": 25.04, "N": 3.04, "O": 57.83, "Si": 7.43}, "how_its_cells_were_made": "The learned potential PET-MAD-S 1.6 cooled 6 melts of about 100 atoms (starting temperature 3000 to 4100 K) at 83 to 110 K/ps, with its pressure corrected to DFT's, to 45% of their starting temperature, and then to 300 K in a few ps. VASP, in r²SCAN+rVV10 without spin, then relaxed each glass's atoms and volume at 0 K. Springs kept the hot anions from pairing. So fast a quench leaves more disorder than a real glass has, and the composition may really crystallise or unmix.", "cell": "Number 1 of 6. One cell's values scatter about the glass's.", "atoms_in_the_cell": {"Al": 7, "B": 24, "N": 3, "O": 56, "Si": 7}, "structure": {"method": "A learned potential's quench, last relaxed in r²SCAN+rVV10 by our DFT code.", "cubic_cell_side_angstrom": 10.89, "positions_angstrom": {"Al": [[8.9, 10.61, 7.77], [10.46, 6.17, 3.53], [10.48, 2.98, 3.28], [3.2, 4.13, 8.89], [1.17, 5.66, 8.0], [6.27, 2.34, 4.54], [3.11, 10.55, 8.24]], "B": [[5.31, 8.94, 3.16], [8.03, 2.0, 2.9], [1.11, 1.78, 1.14], [8.77, 10.67, 1.83], [5.06, 9.22, 9.63], [7.13, 8.36, 8.68], [8.35, 4.65, 2.43], [1.37, 7.43, 1.65], [9.07, 1.2, 5.16], [6.39, 7.52, 4.73], [5.62, 5.12, 4.98], [5.86, 3.1, 8.61], [4.98, 1.5, 6.76], [7.27, 6.21, 10.22], [1.22, 8.4, 6.99], [1.35, 5.66, 10.86], [0.4, 10.62, 9.2], [4.92, 6.6, 3.01], [0.72, 1.57, 5.2], [5.88, 2.21, 1.39], [1.18, 10.07, 6.13], [8.57, 6.61, 5.66], [3.48, 5.11, 6.22], [1.82, 1.83, 9.54]], "N": [[0.4, 4.67, 6.64], [5.62, 6.4, 4.24], [10.31, 1.78, 4.69]], "O": [[9.25, 5.6, 2.45], [9.93, 9.95, 1.87], [5.25, 10.15, 2.51], [8.53, 0.98, 8.93], [7.06, 3.19, 9.29], [2.32, 2.66, 8.64], [4.64, 7.88, 2.6], [5.33, 3.36, 0.94], [1.48, 2.24, 10.78], [4.82, 3.81, 9.11], [0.26, 4.52, 3.98], [6.12, 8.78, 4.25], [7.41, 7.34, 5.61], [8.38, 5.51, 10.64], [5.78, 8.69, 8.61], [2.14, 9.54, 7.1], [5.11, 1.46, 5.4], [6.33, 4.05, 4.65], [0.49, 8.89, 5.9], [7.62, 10.07, 1.45], [9.62, 6.84, 4.87], [3.78, 9.6, 9.47], [5.79, 1.06, 0.69], [7.48, 7.17, 9.3], [1.29, 0.45, 1.46], [1.18, 7.37, 7.76], [10.88, 10.18, 10.39], [10.22, 5.36, 8.71], [4.82, 5.09, 6.11], [6.06, 5.87, 10.8], [8.07, 9.15, 8.14], [2.64, 5.02, 5.14], [1.67, 0.46, 9.12], [8.76, 3.32, 2.8], [1.26, 0.4, 5.67], [8.8, 1.12, 2.15], [6.55, 2.16, 2.65], [7.08, 4.82, 2.09], [4.1, 0.72, 7.42], [0.08, 5.24, 0.27], [8.82, 0.38, 6.16], [7.93, 1.66, 4.36], [0.85, 7.03, 2.81], [10.66, 10.42, 8.05], [5.7, 9.4, 10.84], [9.51, 3.22, 10.1], [2.92, 5.18, 7.48], [4.61, 5.57, 2.14], [8.58, 5.58, 6.59], [1.35, 8.75, 1.26], [0.64, 2.67, 1.99], [1.62, 2.63, 5.18], [9.07, 3.21, 7.55], [1.94, 5.21, 9.66], [5.83, 2.35, 7.46], [1.98, 6.57, 0.73]], "Si": [[9.74, 4.82, 10.21], [9.72, 4.65, 7.23], [0.44, 10.04, 1.07], [6.07, 10.4, 1.13], [8.51, 2.55, 8.95], [1.22, 4.21, 5.27], [5.76, 4.92, 1.21]]}}, "density": {"method": "The volume that VASP's r²SCAN+rVV10 gave after the learned potential's quench.", "known_error": "It was 4% from the measured density (root mean square) in 45 oxide glasses and dense films.", "g_per_cm3": 2.03}, "thermal_conductivity": {"method": "Calculated by the harmonic theory of Allen and Feldman, in r²SCAN+rVV10 without spin, by our plane-wave PAW DFT code. That relaxed the cell's atoms again at its volume, to 0.003 eV/Å, and found its force constants by perturbation theory, at 500 eV and Γ. They were interpolated to 4×4×4 wavevectors, with the long-ranged forces of the Born charges. A mode's diffusivity sums its couplings to the others by the heat flux, and we gave that sum's delta function a Gaussian's standard deviation of 1.9 meV, which is four spacings of the lower half of the modes. The modes have Bose–Einstein statistics, and the structure is frozen at every temperature. Anharmonicity, the long free paths of sound waves, any electrons' heat and a film's interfaces are left out.", "known_error": "It usually reads low, and it failed its check on films. For about 55 bulk oxide glasses at room temperature, it gave a median 0.8 of the measured value, and 0.65 to 1.1 for eight in ten. About a quarter of those were measured as diffusivities, which we multiplied by our own heat capacities. For 19 oxide and nitride films the median was 0.8 too, but that range was 0.5 to 1.6, and it predicted the changes between one laboratory's films no better than assuming none. In–Zn and In–Ga–Zn oxides read 0.45 to 0.75, and no oxide of Hf or Zr could be checked. Other temperatures are nearly unchecked, and the cold values can be much lower still, as Si₃N₄'s was at 100 K.", "at_300_k_w_per_m_k": 0.607, "along_x_y_and_z_at_300_k_w_per_m_k": [0.523, 0.714, 0.585], "by_temperature_w_per_m_k": {"100 K": 0.303, "150 K": 0.414, "200 K": 0.495, "250 K": 0.557, "300 K": 0.607, "400 K": 0.682, "500 K": 0.735, "600 K": 0.773}}, "dielectric_response": {"method": "Perturbation theory in r²SCAN+rVV10 by our DFT code, on a shifted 2×2×2 mesh, with the ions' part from the harmonic modes at Γ. One soft mode can dominate that part in a cell.", "known_error": "These weren't themselves checked against measurements. In 356 oxide cells both constants were a median 2% above those of a method in VASP, whose static constant erred by about 25% against measured oxides. That one was 1.6 to 1.8 times too high for five of nine films with much La or Zr, and only 0.4 to 0.6 of the four highest measured constants, those of Nb₂O₅, SrTa₂O₆, LaLuO₃ and a bismuth borate.", "electronic_dielectric_constant": 2.21, "static_dielectric_constant": 3.88, "mean_born_charges_e": {"Al": 2.74, "B": 2.18, "N": -1.81, "O": -1.57, "Si": 3.13}}, "run_times": ["r²SCAN+rVV10 relaxation, perturbation theory with a field and Allen–Feldman sums in our DFT code (97 atoms): 368 s on 16 vCPUs (AMD EPYC)."]}